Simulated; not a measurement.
{"formula": "Cs2KSbBr6", "space_group": "P2_1/c", "property": "Bader charges", "method": {"name": "r²SCAN+rVV10, with Bader's analysis of the density", "program": "our DFT code", "known_error": "In our tests on over 100 crystals, our DFT code's and VASP's mean charges of an element differed by 0.01 e in the median, and by about 0.3 e at most, in perchlorates, where our DFT code's match a calculation with all the electrons."}, "notes": ["A Bader charge is not an oxidation state: in a salt it's usually smaller, and in an alloy it also counts how the atoms share the space.", "Our own script averages the atoms' charges, and gives any maximum of the density on a bond between two like atoms of a non-metal or metalloid to those atoms.", "The values leave out spin–orbit coupling.", "The remaining notes are on the crystal's structure and ground state.", "The gap of a halide in r²SCAN+rVV10 is typically 25 to 35% too narrow, by our tests.", "With spin–orbit coupling a gap in r²SCAN+rVV10 is usually too narrow, so it needn't be nearer the real one than the gap without."], "structure": {"cell": {"a": 7.868, "b": 8.434, "c": 14.125, "beta": 124.04}, "sites": [["Cs", "4e", 0.2781, 0.0713, 0.7521], ["K", "2a", 0, 0, 0], ["Sb", "2d", 0.5, 0, 0.5], ["Br", "4e", 0.1981, 0.0052, 0.2647], ["Br", "4e", 0.237, 0.6777, 0.0342], ["Br", "4e", 0.3569, 0.2144, 0.0332]], "relaxed_in": "r²SCAN+rVV10", "starting_structure": "a calculated one from the Alexandria database"}, "values": {"mean_charges_e": {"Cs": 0.86, "K": 0.83, "Sb": 1.46, "Br": -0.67}, "mean_basin_volumes_Å3": {"Cs": 40.4, "K": 20.7, "Sb": 20.1, "Br": 43.2}}, "ground_state": {"method": "r²SCAN+rVV10", "program": "our DFT code", "energy_above_hull_meV_per_atom": 26, "magnetic_order": "none"}, "run_times": {"this_property": ["Our DFT code, r²SCAN+rVV10 single point with Bader charges (20 atoms, 60 k-points): 13 s on 16 vCPUs (AMD EPYC)."]}}